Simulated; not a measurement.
{"material": "AlN with Sc on 41.7% of the cation sites, with the dopants filling whole columns along c, stress-free", "series": ["AlN with 20 Sc on cation sites, in a cell of 48 formula units, stress-free: the dopants' arrangement changes", "AlN with n Sc on cation sites, in a cell of 48 formula units, with the dopants filling whole columns along c, stress-free: the number n changes"], "method": "Plane-wave PAW DFT in our DFT code, with static nuclei, in a neutral periodic cell of 48 formula units, Al28Sc20N48. Structures were searched with the learned potential PET-MAD, which also proposed the steps, and relaxed on r²SCAN+rVV10's forces at the k-point (¼, ¼, ¼). Values in r²SCAN, PBEsol and LDA are each relaxed again in that functional, on its own lattice, and HSE06's are single points on the r²SCAN+rVV10 structures. Energies, gaps and charges are taken on four k-points that include Γ, after a search for lower electronic states, which also tries spin in the main method, and in the others if the gap is narrow. A gap is between the last filled and the first empty level there, a defect's included. The smooth cutoff is centred at 570 eV, or 510 eV in HSE06. The cell's size and c/a are free, and it keeps its hexagonal shape. Coordinations are Hoppe's effective ones, with their weighted bond lengths. The dopants' and vacancies' sites aren't searched again in the reversed state, so it can differ in energy. Uniform reversal is a climbing elastic band on which the columns of atoms along c are held in step. The atoms are otherwise free. A barrier is its top over the starting state. That top wasn't tested for a second unstable direction, so a lower way may lie beside it. The polarisation is half the charge that a reversal moves along c, by Berry phases. Those phases, and the images' and the reversed state's energies, are at (¼, ¼, ¼). The steepest slope is the field along c at which the band's own path would run downhill throughout. Nothing is relaxed in a field, so it only estimates the intrinsic coercive field. Real films switch by nuclei and moving walls, at lower fields. The free path holds no atoms, and its barrier depends on the cell's size. It was searched with PET-MAD, on which its way between the saddles rests. The other methods have only the saddle that is highest in the main one.", "known_errors": ["The checks against measurements give mean differences, for r²SCAN+rVV10 unless another method is named. Our marks were set beforehand. A value's is in brackets, and changes between compositions or stresses have to be within 50% of their size, with 80% going the right way.", "The polarisation, against the remanent one of AlScN, AlBN, AlYN, AlGdN, GaScN and ZnMgO films: 7% off on 15 values (mark 10%); the changes are 37% off; 6 of 6 go the right way. This met our marks.", "The steepest slope of a uniform reversal's energy against its polarisation, in stress-free cells, against alloy films' coercive fields: 4.0 times as large on 9 values (mark 50%). This missed our marks. In clamped AlScN it's 6 times. Films switch by nuclei and moving walls.", "That slope's relative changes, against those of coercive fields: the changes are 39% off; 12 of 14 go the right way. This met our marks.", "Barriers have no measured values. Other dopants weren't checked, nor the effects of vacancies.", "VASP's r²SCAN+rVV10 differs by 1% on 6 barriers (of 228 meV per formula unit on average).", "In undoped crystals, on 24 barriers (of 409 meV per formula unit on average), the differences from the RPA are 3% for r²SCAN+rVV10, 4% for r²SCAN, 8% for PBEsol, 4% for LDA and 2% for HSE06.", "The free path is searched twice, the second time harder, and the lower sound one is kept. ", "Our DFT code warns that the Berry phases' mesh is coarse, but 2×2×4 k-points changed 7 polarisations by 0.2% at most.", "Another quasi-random arrangement of the dopants changed 12 uniform barriers by 4% on average, and 19 meV per formula unit at most."], "starting_state": {"r²SCAN+rVV10": {"a_A": 3.309, "c_A": 4.959, "c_over_a": 1.499, "mean_u": 0.4025, "least_and_most_buckling_of_a_column_A": [0.32, 0.61], "volume_per_cation_site_A3": 23.51, "by_element": {"Al": {"coordination": 4.0, "bond_A": 1.902, "bader_charge_e": 2.49}, "Sc": {"coordination": 4.0, "bond_A": 2.091, "bader_charge_e": 1.89}, "N": {"coordination": 3.8, "bond_A": 1.959, "bader_charge_e": -2.24}}}, "gap_eV": {"r²SCAN+rVV10": 3.33, "HSE06": 4.18}}, "uniform_reversal": {"by the layered hexagonal structure": {"motion": "Each buckled layer flattens, and buckles the other way.", "barrier_meV_per_formula_unit": {"r²SCAN+rVV10": 73.7, "r²SCAN": 83.8, "PBEsol": 39.5, "LDA": 31.8, "HSE06": 70.0}, "polarisation_uC_per_cm2": {"r²SCAN+rVV10": 100.3, "r²SCAN": 101.9, "PBEsol": 97.4, "LDA": 95.4}, "steepest_slope_as_a_field_there_and_back_MV_per_cm": {"r²SCAN+rVV10": [11.5, 11.5], "r²SCAN": [13.0, 12.6], "PBEsol": [7.2, 7.2], "LDA": [6.3, 6.3]}, "reversed_state's_energy_meV_per_formula_unit": {"r²SCAN+rVV10": -0.1, "r²SCAN": -0.1, "PBEsol": -0.1, "LDA": -0.1}, "r²SCAN+rVV10": {"anions'_mean_travel_against_the_cations_A": 0.967, "effective_charge_of_an_anion_over_that_travel_e": -3.04, "images": {"charge_switched_uC_per_cm2": [0.0, 6.6, 14.7, 25.2, 40.8, 63.6, 101.5, 137.7, 159.8, 175.1, 186.1, 194.1, 200.7], "energy_meV_per_formula_unit": [0.0, 5.1, 17.8, 35.3, 54.9, 69.1, 72.7, 68.8, 54.9, 35.7, 17.6, 5.1, -0.1], "largest_force_left_eV_per_A": 0.05}}, "top": {"r²SCAN+rVV10": {"a_A": 3.45, "c_A": 4.352, "c_over_a": 1.261, "mean_u": 0.501, "least_and_most_buckling_of_a_column_A": [-0.01, 0.0], "volume_per_cation_site_A3": 22.43, "by_element": {"Al": {"coordination": 4.3, "bond_A": 1.972, "bader_charge_e": 2.51}, "Sc": {"coordination": 4.9, "bond_A": 2.121, "bader_charge_e": 1.89}, "N": {"coordination": 4.5, "bond_A": 2.028, "bader_charge_e": -2.25}}}, "gap_eV": {"r²SCAN+rVV10": 1.5, "HSE06": 2.3}}}}, "lowest_free_path_found": {"search": "PET-MAD relaxed 10 paths, towards 1 reversed state. The one that was kept, by its r²SCAN+rVV10 top, began as the route by the layered hexagonal structure, taken by single columns. It has 14 high summits in PET-MAD, of which r²SCAN+rVV10 refined 1.", "barrier_meV_per_formula_unit": {"r²SCAN+rVV10": 56.3, "r²SCAN": 58.8, "PBEsol": 38.0, "HSE06": 53.9}, "r²SCAN+rVV10": {"barrier_eV_per_cell": 2.7, "barrier_over_the_lowest_uniform_one": 0.76, "columns_at_the_top": {"under a fifth of the way": 8, "on their way": 11, "over four fifths of the way": 5}}, "top": {"r²SCAN+rVV10": {"a_A": 3.374, "c_A": 4.709, "c_over_a": 1.396, "mean_u": 0.4859, "least_and_most_buckling_of_a_column_A": [-0.47, 0.48], "volume_per_cation_site_A3": 23.21, "by_element": {"Al": {"coordination": 3.9, "bond_A": 1.904, "bader_charge_e": 2.5}, "Sc": {"coordination": 4.3, "bond_A": 2.118, "bader_charge_e": 1.89}, "N": {"coordination": 3.8, "bond_A": 1.971, "bader_charge_e": -2.25}}}, "gap_eV": {"r²SCAN+rVV10": 2.04, "HSE06": 2.84}}}, "changes": {"from": "AlN with Sc on 41.7% of the cation sites, stress-free", "the barrier to uniform reversal by the layered hexagonal structure, in meV per formula unit": {"methods_agree_on_the_sign": "yes", "note": "In the other case the band may not take the lowest way."}, "the barrier on the lowest free path found, in meV per formula unit": {"r²SCAN+rVV10": 18.6, "PBEsol": 23.4, "HSE06": 16.8, "methods_agree_on_the_sign": "yes among these, but there is no value in r²SCAN and LDA", "note": "The other case's record lists a doubt on this. The two paths differ in kind, as only one has its rows in step at its top."}, "the polarisation that reverses by the layered hexagonal structure, in μC/cm²": {"r²SCAN+rVV10": -2.2, "r²SCAN": -2.8, "PBEsol": -1.1, "LDA": 0.0, "methods_agree_on_the_sign": "too close to tell"}}, "r²SCAN+rVV10_structure_at_the_top_by_the_layered_hexagonal_structure": {"cell_A": [[10.351, 0.0, 0.0], [0.0, 11.952, 0.0], [0.0, 0.0, 8.703]], "fractional_positions": {"Al": "0.9980 0.0050 0.9753; 0.1483 0.2530 0.9753; 0.9940 0.1639 0.2253; 0.1534 0.4164 0.2253; 0.9980 0.0050 0.4753; 0.1483 0.2530 0.4753; 0.9940 0.1639 0.7253; 0.1534 0.4164 0.7253; 0.9948 0.5008 0.9753; 0.9987 0.6675 0.2253; 0.1585 0.9211 0.2253; 0.9948 0.5008 0.4753; 0.9987 0.6675 0.7253; 0.1585 0.9211 0.7253; 0.5034 0.7506 0.9754; 0.5005 0.9170 0.2253; 0.5034 0.7506 0.4754; 0.5005 0.9170 0.7253; 0.8371 0.2458 0.9753; 0.6764 0.1575 0.2253; 0.8371 0.2458 0.4753; 0.6764 0.1575 0.7253; 0.6756 0.5045 0.9754; 0.8409 0.7512 0.9753; 0.8458 0.9161 0.2253; 0.6756 0.5045 0.4754; 0.8409 0.7512 0.4753; 0.8458 0.9161 0.7253", "Sc": "0.1560 0.7545 0.9754; 0.1560 0.7545 0.4754; 0.3296 0.9985 0.9754; 0.5101 0.2450 0.9754; 0.3203 0.1742 0.2254; 0.5084 0.4167 0.2254; 0.3296 0.9985 0.4754; 0.5101 0.2450 0.4754; 0.3203 0.1742 0.7254; 0.5084 0.4167 0.7254; 0.3249 0.4924 0.9754; 0.3332 0.6703 0.2254; 0.3249 0.4924 0.4754; 0.3332 0.6703 0.7254; 0.6761 0.9911 0.9754; 0.8398 0.4111 0.2254; 0.6761 0.9911 0.4754; 0.8398 0.4111 0.7254; 0.6751 0.6760 0.2254; 0.6751 0.6760 0.7254", "N": "0.0003 0.0044 0.2259; 0.1416 0.2576 0.2259; 0.9953 0.1648 0.4759; 0.1452 0.4116 0.4759; 0.0003 0.0044 0.7259; 0.1416 0.2576 0.7259; 0.9953 0.1648 0.9759; 0.1452 0.4116 0.9759; 0.0064 0.5095 0.2259; 0.1543 0.7584 0.2257; 0.9882 0.6588 0.4759; 0.1523 0.9259 0.4759; 0.0064 0.5095 0.7259; 0.1543 0.7584 0.7257; 0.9882 0.6588 0.9759; 0.1523 0.9259 0.9759; 0.3302 0.9936 0.2258; 0.5140 0.2384 0.2258; 0.3159 0.1788 0.4757; 0.5156 0.4217 0.4758; 0.3302 0.9936 0.7258; 0.5140 0.2384 0.7258; 0.3159 0.1788 0.9757; 0.5156 0.4217 0.9758; 0.3203 0.4888 0.2258; 0.5016 0.7606 0.2260; 0.3404 0.6701 0.4758; 0.5005 0.9078 0.4760; 0.3203 0.4888 0.7258; 0.5016 0.7606 0.7260; 0.3404 0.6701 0.9758; 0.5005 0.9078 0.9760; 0.6730 0.9929 0.2258; 0.8335 0.2360 0.2260; 0.6840 0.1633 0.4760; 0.8352 0.4132 0.4758; 0.6730 0.9929 0.7258; 0.8335 0.2360 0.7260; 0.6840 0.1633 0.9760; 0.8352 0.4132 0.9758; 0.6756 0.5053 0.2260; 0.8501 0.7587 0.2260; 0.6728 0.6716 0.4758; 0.8519 0.9096 0.4760; 0.6756 0.5053 0.7260; 0.8501 0.7587 0.7260; 0.6728 0.6716 0.9758; 0.8519 0.9096 0.9760"}}, "notes_on_the_results": {"doubts": ["In LDA no saddle was found near the free path's top, so it has no value there."]}, "run_times": ["one route's r²SCAN+rVV10 relaxations and elastic bands in our DFT code, with starts and steps from PET-MAD (96 atoms): 383 s on 8 vCPUs (AMD EPYC).", "a search for paths with PET-MAD, and its r²SCAN+rVV10 saddles in our DFT code, 2 runs (96 atoms): 6,652 to 16,134 s each on 8 vCPUs (Intel Xeon).", "r²SCAN+rVV10 single points in our DFT code, with a search for lower electronic states and Bader charges (96 atoms): 642 s on 8 vCPUs (Intel Xeon).", "the phases, bands and saddle relaxed again in r²SCAN, in our DFT code, with steps from PET-MAD (96 atoms): 503 s on 8 vCPUs (AMD EPYC).", "r²SCAN single points in our DFT code, with a search for lower electronic states (96 atoms): 266 s on 8 vCPUs (Intel Xeon).", "the phases, bands and saddle relaxed again in PBEsol, in our DFT code, with steps from PET-MAD (96 atoms): 377 s on 8 vCPUs (Intel Xeon).", "PBEsol single points in our DFT code, with a search for lower electronic states (96 atoms): 116 s on 8 vCPUs (Intel Xeon).", "the phases, bands and saddle relaxed again in LDA, in our DFT code, with steps from PET-MAD (96 atoms): 811 s on 8 vCPUs (Intel Xeon).", "LDA single points in our DFT code, with a search for lower electronic states (96 atoms): 123 s on 8 vCPUs (Intel Xeon).", "HSE06 single points in our DFT code, with a search for lower electronic states (96 atoms): 1,106 s on 16 vCPUs (Intel Xeon).", "r²SCAN+rVV10 single points in our DFT code, with a search for lower electronic states and Berry phases (96 atoms): 762 s on 8 vCPUs (Intel Xeon).", "r²SCAN single points in our DFT code, with a search for lower electronic states and Berry phases (96 atoms): 475 s on 8 vCPUs (Intel Xeon).", "PBEsol single points in our DFT code, with a search for lower electronic states and Berry phases (96 atoms): 262 s on 8 vCPUs (Intel Xeon).", "LDA single points in our DFT code, with a search for lower electronic states and Berry phases (96 atoms): 116 s on 8 vCPUs (Intel Xeon)."]}